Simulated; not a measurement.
{"formula": "C32H40N2O4", "space_group": "P1", "property": "orbital make-up of the electronic states", "method": {"name": "r²SCAN+rVV10, with Löwdin's projections of the states", "program": "our DFT code", "known_error": "In our tests on 61 crystals, our DFT code and VASP agreed within 0.05 eV on a centre and 1 point on a share nine times in ten, but another choice of orbitals often changes a share by 10 to 60% of itself, and typically moves a centre by 0.1 eV, or by 0.3 for an early metal's d and 0.7 for a metal's p."}, "notes": ["Our DFT code projects the states on free atoms' orbitals, made orthogonal by Löwdin's method, and our own script averages over energy, so counts and shares are approximate.", "A shell's centre is the mean energy of the middle 80% of its filled states, over all its element's atoms, and its marks are the means around their 10% and 90% points. Its count includes its share of the bonds, so a formally empty shell has one too.", "What a shell has below the lowest energy that is counted, as in the 2s bands of N, O and F, is left out, so its count can be short.", "Energies are from the valence-band top, and states are counted down to −12 eV. A shell may have gaps between its marks, so its centre is a mean and needn't be a level. Weight in a distant band can pull a mark far out, and the centre too.", "The shares of the highest filled and the lowest empty state are means over any states that are degenerate with them. Those within 0.3 eV can differ, since a flatter band nearby can outweigh that state.", "The rest of the states lies in shells that aren't named, such as most elements' outer s, or in no orbital, as between the atoms.", "The remaining notes are on the crystal's structure and ground state.", "In a crystal of molecules, the gap in r²SCAN+rVV10 was typically 35 to 45% narrower than by G₀W₀ in our tests."], "values": {"filled_shells": {"C 2p": {"electrons_per_atom": 2.9, "centre_eV": -4.47, "lower_mark_eV": -8.9, "upper_mark_eV": -1.2}, "H 1s": {"electrons_per_atom": 0.7, "centre_eV": -5.07, "lower_mark_eV": -9.9, "upper_mark_eV": -2.0}, "O 2p": {"electrons_per_atom": 4.7, "centre_eV": -4.3, "lower_mark_eV": -8.9, "upper_mark_eV": -1.2}, "N 2p": {"electrons_per_atom": 3.3, "centre_eV": -4.84, "lower_mark_eV": -9.7, "upper_mark_eV": -0.7}}, "shares_within_0.3_eV_of_the_valence_band_top_percent": {"C 2p": 80, "O 2p": 11, "N 2p": 6, "H 1s": 3, "the rest": 1}, "shares_within_0.3_eV_of_the_conduction_band_bottom_percent": {"C 2p": 83, "O 2p": 12, "H 1s": 1, "the rest": 3}, "shares_of_the_highest_filled_state_percent": {"C 2p": 84, "O 2p": 13, "N 2p": 2, "H 1s": 1, "the rest": 1}, "shares_of_the_lowest_empty_state_percent": {"C 2p": 84, "O 2p": 12, "H 1s": 1, "the rest": 4}}, "structure": {"cell": {"a": 7.846, "b": 8.225, "c": 10.41, "alpha": 84.09, "beta": 86.95, "gamma": 76.03}, "sites": [["C", "1a", 0, 0, 0], ["C", "1a", 0.008, 0.5402, 0.7722], ["C", "1a", 0.0154, 0.4484, 0.0086], ["C", "1a", 0.0216, 0.9842, 0.2388], ["C", "1a", 0.0398, 0.0489, 0.6416], ["C", "1a", 0.067, 0.0298, 0.874], ["C", "1a", 0.0921, 0.0128, 0.1062], ["C", "1a", 0.2068, 0.0864, 0.6248], ["C", "1a", 0.2344, 0.0708, 0.8561], ["C", "1a", 0.2571, 0.0543, 0.0886], ["C", "1a", 0.3013, 0.099, 0.7298], ["C", "1a", 0.3266, 0.0815, 0.9672], ["C", "1a", 0.363, 0.6316, 0.1908], ["C", "1a", 0.3808, 0.6942, 0.4646], ["C", "1a", 0.417, 0.5131, 0.4324], ["C", "1a", 0.4359, 0.3217, 0.2569], ["C", "1a", 0.441, 0.6122, 0.0537], ["C", "1a", 0.4618, 0.4928, 0.2866], ["C", "1a", 0.5841, 0.4027, 0.4994], ["C", "1a", 0.6303, 0.7371, 0.8146], ["C", "1a", 0.6395, 0.6019, 0.0445], ["C", "1a", 0.6564, 0.4982, 0.279], ["C", "1a", 0.6859, 0.4214, 0.8553], ["C", "1a", 0.6912, 0.8433, 0.5706], ["C", "1a", 0.7178, 0.5807, 0.905], ["C", "1a", 0.7356, 0.3814, 0.3965], ["C", "1a", 0.7313, 0.748, 0.6895], ["C", "1a", 0.7417, 0.4686, 0.1462], ["C", "1a", 0.9, 0.6514, 0.6707], ["C", "1a", 0.9176, 0.5744, 0.9046], ["C", "1a", 0.9341, 0.4754, 0.1425], ["C", "1a", 0.9724, 0.0221, 0.7638], ["H", "1a", 0.0148, 0.3217, 0.9861], ["H", "1a", 0.0277, 0.4071, 0.7563], ["H", "1a", 0.0617, 0.6245, 0.5018], ["H", "1a", 0.1396, 0.5642, 0.77], ["H", "1a", 0.1534, 0.4548, 0.005], ["H", "1a", 0.2061, 0.0839, 0.4387], ["H", "1a", 0.2228, 0.6331, 0.1925], ["H", "1a", 0.2775, 0.3408, 0.4751], ["H", "1a", 0.2581, 0.7683, 0.4236], ["H", "1a", 0.2959, 0.3239, 0.2613], ["H", "1a", 0.3272, 0.0635, 0.1733], ["H", "1a", 0.3709, 0.6982, 0.5694], ["H", "1a", 0.3734, 0.7534, 0.2186], ["H", "1a", 0.3716, 0.7183, 0.9893], ["H", "1a", 0.4278, 0.1309, 0.7148], ["H", "1a", 0.4155, 0.4992, 0.0195], ["H", "1a", 0.4532, 0.1138, 0.9545], ["H", "1a", 0.4854, 0.2913, 0.1604], ["H", "1a", 0.5021, 0.2186, 0.325], ["H", "1a", 0.4854, 0.7536, 0.4278], ["H", "1a", 0.4948, 0.7349, 0.7964], ["H", "1a", 0.5598, 0.2811, 0.5372], ["H", "1a", 0.546, 0.4336, 0.8422], ["H", "1a", 0.5736, 0.9366, 0.5423], ["H", "1a", 0.6128, 0.4627, 0.5817], ["H", "1a", 0.6207, 0.8497, 0.8655], ["H", "1a", 0.6579, 0.7237, 0.0696], ["H", "1a", 0.6615, 0.6268, 0.296], ["H", "1a", 0.7365, 0.3422, 0.1236], ["H", "1a", 0.7339, 0.31, 0.9219], ["H", "1a", 0.7521, 0.3971, 0.7621], ["H", "1a", 0.7765, 0.2511, 0.3721], ["H", "1a", 0.8521, 0.4135, 0.4298], ["H", "1a", 0.8587, 0.8785, 0.3448], ["H", "1a", 0.8443, 0.9939, 0.777], ["H", "1a", 0.8733, 0.9685, 0.0136], ["H", "1a", 0.9273, 0.7006, 0.9246], ["H", "1a", 0.9427, 0.5985, 0.1703], ["H", "1a", 0.9681, 0.0411, 0.5572], ["H", "1a", 1.0061, 0.3799, 0.2139], ["O", "1a", 0.086, 0.0221, 0.3336], ["O", "1a", 0.2603, 0.4616, 0.4771], ["O", "1a", 0.2765, 0.1135, 0.5045], ["O", "1a", 0.8872, 0.9144, 0.2481], ["N", "1a", 0.8234, 0.8038, 0.4842], ["N", "1a", 0.9496, 0.6867, 0.5474]], "relaxed_in": "r²SCAN+rVV10", "starting_structure": "a measured one from the Crystallography Open Database"}, "ground_state": {"method": "r²SCAN+rVV10", "program": "our DFT code", "energy_above_hull_meV_per_atom": 119, "magnetic_order": "none"}, "notes_on_the_results": {"notes": ["The remaining notes are on the crystal's structure and ground state.", "Its volume ends 6% smaller than in the measured structure from which it began. The calculation leaves out thermal and zero-point expansion."]}, "run_times": {"this_property": ["Our DFT code, r²SCAN+rVV10 single point with density of states (78 atoms, 48 k-points, 336-point k-mesh for the density of states): 9.9 min on 16 vCPUs (Intel Xeon)."]}}